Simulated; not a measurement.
{"formula": "Ba3Ti2O7", "space_group": "Fmm2", "property": "point defect", "of": {"defect": "F on O's site", "site": ["O", "8c", 0, 0.1861, 0.5142]}, "method": {"name": "r²SCAN supercell at one k-point, searched from several starting structures in PBEsol, relaxed in VASP, given its energies by single points in our DFT code, corrected for its size, and set against HSE06's band edges", "program": "VASP 6.6.1 for the supercells' structures, with our DFT code for their energies, our DFT code for the band edges and the permittivity, and pydefect 0.10.1 for the correction", "known_error": "Twenty donors' levels were 0.15 eV from measured ones on average, but the seven deeper than 0.1 eV were 0.4 off and the worst 1.4; formation energies were 0.5 eV off for Schottky and Frenkel pairs, nearly all in halides, and a like calculation of neutral oxygen vacancies was 0.8 eV off. All those tests but the oxygen vacancies' had VASP's energies for the supercells, and not our DFT code's. The cells weren't relaxed again in our DFT code, which would usually change the energies only slightly."}, "notes": ["Charges from +1 to −1 were calculated, in a supercell of 108 atoms whose images lie 12.1 Å apart. There, at one mean-value k-point, away from Γ, VASP relaxed nine defect structures with PBEsol, and then, with r²SCAN, the best at each charge that the defect held. A relaxation stops, often at its first step in the second functional, once it is predicted to gain under 4 meV more in the first or 8 meV in the second, and that gain is counted. One that runs out of steps may have up to 50 meV left. The size correction (after Kumagai and Oba) uses a static permittivity of 27 to 50 by axis. Of three sites it is on the one that is lowest at a charge of +1, by 0.05 and 0.36 eV in PBEsol. Its other charges were started only there, and on another site its levels may differ.", "Only the nearest neighbours are listed, so longer bonds may be left out. In such a compound of Ti, HSE06's gap may be too wide as well as too narrow, and the levels' depths err with it. The edges' error also passes into the formation energies of charged states, and of those with a shallow or localised carrier.", "The remaining notes are on the crystal's structure and ground state.", "The gap in r²SCAN is typically 20 to 30% too narrow, by our tests."], "caution": "Some of these results are doubtful; see the notes after them.", "values": {"host_band_gap_eV": 3.87, "stable_charges": [1], "further_charges_may_be_stable": true, "transition_levels": [], "formation_energy_with_fermi_level_at_valence_band_top_eV": {"+1": -3.65}, "formation_energy_with_fermi_level_in_mid_gap_eV": -1.71, "growth_for_these_energies": {"favours_the_defect": "most", "chemical_potentials_from_elements_at_0_K_eV": {"F": -6.0, "O": -5.41}, "in_equilibrium_with": ["solid BaF₂ from the Materials Project", "solid Ti₂O from the Materials Project"]}}, "structure": {"cell": {"a": 5.697, "b": 21.234, "c": 5.714}, "sites": [["Ba", "4a", 0, 0, 0], ["Ba", "8c", 0, 0.1835, 0.0014], ["Ti", "8c", 0, 0.095, 0.4882], ["O", "4a", 0, 0, 0.5147], ["O", "8c", 0, 0.1861, 0.5142], ["O", "16e", 0.245, 0.0945, 0.2659]], "relaxed_in": "r²SCAN", "starting_structure": "a calculated one from the Materials Project"}, "ground_state": {"method": "r²SCAN", "program": "our DFT code", "energy_above_hull_meV_per_atom": 5, "magnetic_order": "none"}, "notes_on_the_results": {"notes": ["Aligned by the mean electrostatic potential, HSE06's valence-band top lies 0.72 eV below r²SCAN's, and its conduction-band bottom 0.43 eV above r²SCAN's, whose gap is 2.72 eV with the supercell's settings. Unless it is said below, a deep level stays put while those edges move, so its depth changes by that edge's shift.", "The formation energies and levels are from single points in our DFT code with r²SCAN, at the same k-point, on the structures that VASP relaxed: the perfect cell's and the defect's at a charge of +1, and also as the trapped electron distorts it. The elements' energies are our DFT code's too, as the chemical potentials are. The structures, the spins, the orbitals that decide which states count and the relaxation that follows a capture are VASP's. So are r²SCAN's own gap and band edges above, and the energy by which the perfect crystal traps a carrier, which therefore compares only roughly with the energies here.", "It isn't known whether the defect can turn negative.", "At a charge of +1, it has 1 Ti at 2.32 Å and 5 Ba at 2.64 to 2.92 Å, where O had 1 Ti at 1.94 Å and 5 Ba at 2.77 to 2.93 Å. At a charge of 0 the defect has the localised electron. 53% of its orbital is on one Ti, with 28% in all on four more Ti nearby. The first Ti's 5 bonds to O, of 1.80 to 2.07 Å, lengthen by between 0.00 and 0.15 Å, and its bond to F, of 2.32 Å, shortens by 0.04 Å.", "These energies put the crystal 5 meV per atom above its competing phases of other formulas, which is within the functional's error, so it is taken as level with them, which narrows the chemical potentials' range or fixes them.", "The following capture's numbers are only for information, and aren't settled, since the energy of one of its two charges isn't. At a charge of 0 the defect can capture a hole from the valence-band top, which frees 3.68 eV. The atoms then move, by 1.9 amu^½ Å in mass-weighted distance, and give 0.87 eV to phonons, so the emission peaks at 2.82 eV. Of that relaxation, 0.31 eV is the correction for the cell's size, mostly for the ions' polarisation beyond it. The motion and its forces are only those within the cell. By the forces that set off that motion, the phonons' mean energy is 72 meV, and so the Huang–Rhys factor is 12. That makes the band 0.59 eV wide at half its height in the cold, and 0.62 eV at 300 K. The two states' parabolas cross 2.3 eV up, which is the classical barrier to capture without light. Any error in HSE06's gap passes into these energies.", "At a charge of −1 the extra electrons spread widely from each of the search's usual starting structures that settled in PBEsol, whose conduction band lies too low. So three distorted starting structures were relaxed again at a k-point where that band lies 0.37 eV higher. None gave a settled structure with those electrons localised in the gap. A DX centre isn't ruled out.", "An electron traps itself beside it by 0.22 eV, and in the perfect crystal by perhaps 0.24 eV, both by VASP, so the defect hardly binds it, and the energy and levels at a charge of 0 aren't counted.", "These numbers aren't settled, and are only for information. With the Fermi level at the valence-band top, the formation energy came out at 0.03 eV at a charge of 0. A localised carrier's energy is from an orbital of the distorted cell without it, and moves with its band edge from r²SCAN to HSE06. Counted from the valence-band top, the runs put the level (+1/0) at 3.68 eV.", "F₂ and O₂ are taken as no richer than at 1000 K and 1 bar, and all else is at 0 K. With the Fermi level less than 3.65 eV above the valence-band top its energy is below zero, so it would form until it had pushed the Fermi level back."]}, "run_times": {"this_property": ["Our DFT code, r²SCAN single point, 4 runs: from 15 s (12 atoms, 64 k-points) to 3.0 min (108 atoms, 1 k-point, charged cell) on 4 vCPUs (Intel Xeon), summing to 7.3 min.", "Our DFT code, HSE06 single point with band energies (12 atoms, 64 k-points, bands at 2 k-points): 19 min on 16 vCPUs (AMD EPYC).", "Our DFT code, r²SCAN single point with band energies, 2 runs (12 atoms, 135 k-points): 16 s (bands at 4 k-points) and 36 s (bands at 19 k-points) on 4 vCPUs.", "Our DFT code, r²SCAN DFPT Γ-point phonons, permittivity and Born charges with their ground state (12 atoms, 96 k-points, further k-points of its own for the field's response): 36 s on 16 vCPUs (AMD EPYC).", "pydefect, finite-size charge corrections, 12 runs: 2 to 4 s each on 4 vCPUs, summing to 35 s.", "Its runs, timed or not, include those on the perfect crystal, and any on an element, but not those behind its hull of competing phases."]}}